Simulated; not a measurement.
{"formula": "La2NiSiI2", "space_group": "P3m1", "property": "refractive index and optical absorption", "method": {"name": "r²SCAN+rVV10 by independent particles, moved to HSE06's gap, without excitons, local fields, phonons or spin–orbit coupling", "program": "dft", "known_error": "In our tests on 54 crystals with direct gaps over 1.2 eV, it missed the refractive index measured below the gap by 3% on average, while Abbe numbers were about a quarter too high, and absorption near the edge was often only half the measured."}, "notes": ["Local fields would lower the index and the absorption most for light polarised perpendicular to its layers. In our tests on four layered semiconductors, that index less the one within the layers was 0.2 to 0.6 too high, so a large birefringence may be half the real one, and a small one many times too small or of the wrong sign. If p, d or f levels of I form a band edge, spin–orbit coupling mixes them, which can brighten a weak or forbidden transition, though not one that parity forbids, and can shrink the spread between polarisations. r²SCAN+rVV10 misplaces the f levels of La, so the transitions from or to them are unreliable.", "The onsets share the error of HSE06's gap. In our tests on eight compounds of Cr, Fe, Co or Ni without moments, HSE06's gap was always wider than the measured one, by 0.5 to 2.3 eV, about as much as it lay above plain r²SCAN's."], "caution": "The crystal's structure or ground state is in some doubt; see the notes after the results.", "structure": {"cell": {"a": 4.246, "c": 11.594}, "sites": [["La", "1a", 0, 0, 0], ["La", "1a", 0, 0, 0.3251], ["Ni", "1b", "1/3", "2/3", 0.1577], ["Si", "1c", "2/3", "1/3", 0.1661], ["I", "1b", "1/3", "2/3", 0.5142], ["I", "1c", "2/3", "1/3", 0.8075]], "relaxed_in": "r²SCAN+rVV10", "starting_structure": "a calculated one from the Open Quantum Materials Database"}, "values": {"refractive_index_at_long_wavelengths": 3.51, "electronic_permittivity": 12.3, "refractive_index_at_589_nm": 3.42, "refractive_index_at_589_nm_by_polarisation": {"across c": 3.37, "along c": 3.59}, "birefringence_at_long_wavelengths": 0.642, "birefringence_at_589_nm": 0.225, "abbe_number": null, "onset_of_direct_absorption_at_1_per_μm_eV": 0.84, "onset_above_band_gap_eV": 0.31, "onset_of_direct_absorption_at_10_per_μm_eV": 1.09, "direct_absorption_at_589_nm_per_μm": 31, "efficiency_of_an_ideal_solar_cell_0.5_μm_thick_by_direct_absorption_percent": 12.0}, "ground_state": {"method": "r²SCAN+rVV10", "program": "dft", "energy_above_hull_meV_per_atom": 0, "magnetic_order": "none"}, "notes_on_the_results": {"notes": ["Every transition is moved up by 0.25 eV, which makes the least direct gap 0.80 eV, as in HSE06. The band gap in HSE06 is 0.53 eV, and without phonons nothing is absorbed between the two.", "The transition across r²SCAN+rVV10's least direct gap, at Γ, is weak: its Kane energy 2|p|²/m is 0.32 eV, as a mean over polarisations (0.47 across c and 0.00 along c). That is summed over the 2 transitions within about 0.03 eV of the lowest. The first transition at that point whose mean Kane energy is 1 eV or more lies 1.23 eV higher.", "Some polarisation reaches 1 per μm at 0.82 eV, and at 1.09 eV all of them do, a spread of 0.27 eV. By axis, it is first reached at 0.82 eV across c and 1.09 eV along c. In between, the strongest absorption falls back to 0.99 per μm, at 1.02 eV.", "Up to 8 eV, the mean ε₂, smoothed by 0.1 eV, has peaks of 16 at 1.2 eV, 9.3 at 2.2 eV and 7.8 at 5.2 eV.", "Light of 589 nm lies above the direct gap, so the index there is the real part of a complex one, which we haven't tested and which can change fast with the wavelength. The mean index doesn't rise from 656 nm to 486, where it is 3.25 and 3.01, so it has no Abbe number.", "Sunlight (AM1.5G) offers 66.0 mA/cm² above the band gap of 0.53 eV, of which a film 500 nm thick on a mirror, with no reflection at its front, absorbs 50.5 by direct transitions. With only the radiative loss of a perfect absorber with that gap, a film's efficiency would be 12.0%.", "The remaining notes are on the crystal's structure and ground state.", "In r²SCAN+rVV10, a gap as narrow as this crystal's is often half the real one, or less."]}, "run_times": {"this_property": ["HSE06 single point with band energies, 2 runs (6 atoms, 144 k-points): 54 s (bands at 3 k-points) and 60 s (bands at 7 k-points) on 16 vCPUs (Intel Xeon).", "HSE06 single point (6 atoms, 144 k-points): 26 s on 16 vCPUs (Intel Xeon).", "r²SCAN+rVV10 single point with independent-particle optics (6 atoms, 225 k-points, 101 bands, k·p interpolation between the k-points): 57 s on 4 vCPUs (Intel Xeon).", "r²SCAN+rVV10 single point with independent-particle optics (6 atoms, 225 k-points, 1 k-point for the optics, 40 empty bands): 51 s on 4 vCPUs (Intel Xeon).", "Together these used 45 vCPU-minutes."]}}